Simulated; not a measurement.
{"formula": "Ca3In2Si3O12", "space_group": "Ia-3d", "property": "band gap under pressure", "method": {"name": "r²SCAN, from cells of slightly less and more volume with the shape and atoms relaxed, at 0 K", "program": "dft", "known_error": "In our tests of r²SCAN on nine mostly stiff crystals without moments, the gap's dE/d ln V was on average 1.0 eV from the measured one and its dE/dP 7 meV per GPa, though a soft crystal's error per GPa can be many times that."}, "notes": ["The remaining notes are on the crystal's structure and ground state.", "The gap in r²SCAN is typically 20 to 30% too narrow, by our tests."], "structure": {"cell": {"a": 12.331}, "sites": [["Ca", "24c", 0.125, 0, 0.25], ["In", "16a", 0, 0, 0], ["Si", "24d", 0.375, 0, 0.25], ["O", "96h", 0.0404, 0.0528, 0.6611]], "relaxed_in": "r²SCAN", "starting_structure": "a calculated one from the Materials Project"}, "values": {"gap_slope_with_pressure_meV_per_GPa": 50.0, "gap_slope_with_log_volume_eV": -7.15, "least_direct_gap_slope_with_log_volume_eV": -7.36, "hydrostatic_bulk_modulus_GPa": 143}, "ground_state": {"method": "r²SCAN", "program": "dft", "energy_above_hull_meV_per_atom": 0, "band_gap_eV": 4.57, "magnetic_order": "none"}, "notes_on_the_results": {"notes": ["With 2% less and more volume (steps of 0.02 in ln V), and the shape and atoms relaxed, the pressure changes by +2.99 and −2.74 GPa, which is a bulk modulus of 143 GPa.", "The r²SCAN gap changes by +141 meV when squeezed and by −145 meV when stretched, so dE/d ln V is −7.15 eV and dE/dP is 50.0 meV per GPa.", "The least direct gap changes by +146 meV when squeezed and by −149 meV when stretched, so its dE/d ln V is −7.36 eV and its dE/dP is 51.4 meV per GPa."]}, "run_times": {"this_property": ["r²SCAN relaxation in a fixed cell, 3 runs (80 atoms, 4×4×4 k-mesh): from 34 s (2 steps) to 80 s (4 steps) on 16 vCPUs (AMD EPYC), summing to 2.7 min.", "r²SCAN single point with band energies, 3 runs (80 atoms, 3×3×3 k-mesh, bands at 16 k-points): 28 to 91 s each on 16 vCPUs (AMD EPYC), summing to 2.5 min.", "Together these used 83 vCPU-minutes."]}}